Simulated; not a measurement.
{"formula": "Ba2CaYSe4", "space_group": "P2/m", "property": "optical response and colour of a metal", "method": {"name": "r²SCAN+rVV10", "program": "dft", "known_error": "In our tests on 21 metals, its reflectance near 633 nm missed the measured one by 4 percentage points in the median, but by 19 to 28 in copper, TiN and AuAl₂, and in an earlier test by 38 in VN."}, "notes": ["The spectrum is that of independent particles, without local fields or spin–orbit coupling. The free electrons' damping isn't calculated, but taken as 0.1 eV. The transitions between bands are smeared by 0.1 eV, and their lifetimes, which would smooth peaks and dips, are left out.", "A reflectance is a flat surface's at normal incidence, and the colour is that of its mirror reflection in daylight. They and ε are means over polarisations. The film is free-standing and has that mean ε, and the sunlight is AM1.5G. The sphere is far smaller than the wavelength, and a value for a range is a mean over photon energy.", "The lowest plasmon is taken as the first energy at which ε₁ rises through zero with an ε₂ under 2, or under 5 if that zero is sharp. The strongest peak of energy loss can lie far higher."], "values": {"unscreened_plasma_energy_of_free_electrons_eV": 3.22, "least_unscreened_plasma_energy_over_polarisations_eV": 3.06, "polarisation_of_plasmon_and_onset": "none, as they are those of the mean ε", "lowest_plasmon_eV": 1.39, "interband_onset_eV": 0.67, "width_of_clear_window_above_plasmon_eV": 1.88, "reflectance_percent": {"450 nm": 16, "550 nm": 11, "633 nm": 7, "650 nm": 7}, "permittivity_at_633_nm": {"ε1": 3.0, "ε2": 0.37}, "interband_ε2": {"0.5 eV": 0.18, "0.75 eV": 1.8, "1 eV": 0.62, "1.25 eV": 0.34, "1.5 eV": 0.25, "2 eV": 0.23, "3 eV": 0.18, "5 eV": 5.4}, "colour_CIELAB": {"L*": 39, "a*": -3, "b*": -13, "C*": 13}, "sunlight_absorbed_by_an_opaque_piece_percent": 70, "daylight_through_a_10_nm_film_percent": 94, "width_of_hyperbolic_range_eV": 0.0, "absorption_of_a_small_sphere_in_water_um2_per_um3": {"400 to 700 nm": 1.2, "700 to 1350 nm": 23}, "mean_interband_ε2_from_800_to_2500_nm": 0.65}, "structure": {"cell": {"a": 7.485, "b": 4.316, "c": 7.713, "beta": 108.83}, "sites": [["Ba", "1a", 0, 0, 0], ["Ba", "1e", 0.5, 0.5, 0], ["Ca", "1f", 0, 0.5, 0.5], ["Y", "1g", 0.5, 0, 0.5], ["Se", "2m", 0.2446, 0, 0.7167], ["Se", "2n", 0.2661, 0.5, 0.2846]], "relaxed_in": "r²SCAN+rVV10", "starting_structure": "a calculated one from the Alexandria database"}, "ground_state": {"method": "r²SCAN+rVV10", "program": "dft", "energy_above_hull_meV_per_atom": 24, "magnetic_order": "none"}, "notes_on_the_results": {"notes": ["The free electrons' plasma energy is 3.22 eV (3.3 along b, 3.3 at 49° from c and 3.1 at 30° from a). With the transitions between bands, the lowest plasmon lies at 1.39 eV, where the mean ε₁ rises through zero and ε₂, with the free electrons' part, is 0.65.", "Up to 8 eV, the mean ε₂ of the transitions between bands has local peaks of 1.8 at 0.8 eV and 7.7 at 6.1 eV. It first reaches 1 at 0.67 eV. It stays under 1 from the plasmon up to 3.27 eV, which is a clear window of 1.88 eV.", "Between 0.5 and 5 eV, a small sphere of it in water absorbs with its most prominent peak at 1.11 eV, where its cross-section for each volume is 92 μm² per μm³ and ε is −3.7 + 1.0i for the polarisation that absorbs most. The sphere's plasmon needs ε₁ near −3.5 and a small ε₂.", "From 7.25 eV to 7.34 eV, ε₁ is negative for one polarisation and positive for another, and that is the widest of several such stretches. But to count as hyperbolic it has to be larger in size than ε₂ in both, and no such range is 0.05 eV wide. Within that stretch it comes nearest at 7.28 eV, where ε is −0.38 + 8.2i at 38° from c and 0.25 + 6.8i at 19° from a."]}, "run_times": {"this_property": ["r²SCAN+rVV10 single point with independent-particle optics (8 atoms, 250 k-points, 138 bands, k·p interpolation between the k-points): 52 s on 16 vCPUs (AMD EPYC)."]}}